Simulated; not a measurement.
{"material": "Fddd TiGe₂(010) on P6/mmm ThIr₅(10-10)", "family": "joints between two conductors", "design": {"substrate": "ThIr5", "film": "TiGe2", "fit": 1}, "method": "One abrupt interface between two stoichiometric slabs in vacuum, at 0 K, with the film strained to the substrate. Indices are on the axes of each space group's standard setting. Each crystal was relaxed beforehand in r²SCAN+rVV10 in VASP. The learned potential PET-MAD ranked its faces and endings, and with D3 chose the arrangement, and but for magnetic metals and some other magnets set the film's thinning and inner displacements and each slab's far face, which DFT holds as they are. r²SCAN+rVV10 in our DFT code (PAW, 480 eV, dipole correction) relaxed up to 6 Å on each side of the interface, and the same atoms of each slab alone, for up to three pairs of endings. The values are those of the pair with the highest work of separation less the cost of its two cuts, which is the potential's less what the bare slabs gain in DFT.", "check_against_measurements": {"summary": "The works were compared with published values for 30 pairs. The 6 pairs of solid elements, whose values rest on estimated surface energies, were 0.27 J/m² off (root mean square), but the 24 of a metal on a carbide, nitride or boride, mostly measured as liquid drops and then raised by 28% (the median by which the solid metals' calculated surface energies exceed their liquids' measured surface tensions), were 1.3 J/m² too high on average, and their differences hardly beat predicting none (1.15 against 1.26 J/m²). The work functions of 41 faces, nearly all of elements, were 0.31 eV off, and 0.11 eV too low on average. Works between other compounds, and the distance, are unchecked. About a fifth of the library was added after this comparison: most of its magnets, ordered alloys and semimetals, every crystal of over 24 atoms, and those with Pr, Nd or a noble gas.", "properties": {"work of separation": {"bar": "missed, with an error in a change of 1.18 J/m², against a bar of 0.45 and 1.44 for predicting no change", "least_change_taken_as_resolved": "1.45 J/m²"}, "contact potential": {"bar": "missed, with an error in a change of 0.41 eV, against a bar of 0.30 and 0.82 for predicting no change", "least_change_taken_as_resolved": "0.45 eV"}}}, "warnings": ["Nothing tests how far the two crystals would react in time, or whether this interface could be grown. Other faces, endings or oxygen contents can give very different values."], "substrate": {"formula": "ThIr5", "space_group": "P6/mmm", "lattice_lengths_A": [5.281, 5.281, 4.333], "face": "(10-10)", "cells_in_the_ending": 1, "outer_planes_before_relaxing": "Ir, Ir₂ at 0.8 Å, Ir at 1.5 Å", "on_the_relaxed_bare_face": "each element's outermost atom lies at a depth of 0.0 Å for Ir and 2.8 Å for Th", "bare_work_function_eV": 5.63}, "film": {"formula": "TiGe2", "space_group": "Fddd", "lattice_lengths_A": [5.016, 8.589, 8.74], "face": "(010)", "cells_in_the_ending": 1, "outer_planes_before_relaxing": "Ge, Ti at 0.7 Å, Ge at 1.4 Å, Ge at 2.1 Å", "on_the_relaxed_bare_face": "each element's outermost atom lies at a depth of 0.0 Å for Ge and 0.7 Å for Ti", "note": "The lattice lengths are the unstrained crystal's, and the bare levels the strained film's.", "bare_work_function_eV": 4.56}, "fit": "2 cells of TiGe₂(010) on 2 of ThIr₅(10-10), with [101] along [1-210], in 45.8 Å² and 72 atoms; the film is strained by +4.8% and −0.4% in the plane and −0.9% along its normal", "values": {"work_of_separation_J_per_m2": 3.42, "shortest_distance_across_A": 2.42, "contact_potential_eV": -1.07}, "standard_errors": {"contact_potential_eV": 1.04, "shortest_distance_across_A": 0.01}, "definitions": {"work_of_separation_J_per_m2": "The energy to part the interface into two relaxed slabs, with the film still strained.", "shortest_distance_across_A": "The shortest distance between an atom of the substrate and one of the film.", "contact_potential_eV": "The film's work function less the substrate's, on the bare faces that join.", "standard_errors": "Rough allowances for tied endings, a field in a slab, charge in r²SCAN's bands or a semimetal's gap on the k-mesh. They aren't statistical, and leave out the method's own error."}, "search": ["the learned potential PET-MAD, with D3's dispersion, relaxed 32 placings of 2 pairs of endings, and has a work of separation of 3.90 J/m² for this one", "ThIr₅ ends, before relaxing and in one cell of its face, in Ir, Ir₂ at 0.8 Å, Ir at 1.5 Å", "TiGe₂ ends, before relaxing and in one cell of its face, in Ge, Ti at 0.7 Å, Ge at 1.4 Å, Ge at 2.1 Å"], "other_endings": ["in the same DFT with ThIr₅ ending in ThIr, Ir at 1.5 Å, Ir₂ at 2.3 Å, which ranks 0.05 J/m² behind: contact potential +1.00 eV and work of separation 3.42 J/m², with a bare work function of 3.56 eV for ThIr₅ and Ge–Ir nearest across (its joined cell's furthest atom, of Ge, moved 0.33 Å)", "another pair of endings ties with the first, in this ranking or in the potential's alone, so its values could have come first"], "bonding": "shortest distance across 2.42 Å (Ge–Ir, the film's atom first); contacts within 1.17 times their covalent radii and 0.7 Å of both atoms' shortest: Ge–Ir 21.9 per nm² at 2.42–2.97 Å, Ti–Ir 13.1 per nm² at 2.64–2.91 Å", "structure": {"cell_A": [[0.0, 5.281, 0.0], [-8.666, 0.0, 0.0], [0.0, 0.0, 38.4]], "symbols": "Th Ir Ir Ir Ir Ir Th Ir Ir Ir Ir Ir Th Ir Ir Ir Ir Ir Th Ir Ir Ir Ir Ir Th Ir Ir Ir Ir Ir Th Ir Ir Ir Ir Ir Ge Ti Ge Ge Ti Ge Ge Ti Ge Ge Ti Ge Ge Ti Ge Ge Ti Ge Ge Ti Ge Ge Ti Ge Ge Ti Ge Ge Ti Ge Ge Ti Ge Ge Ti Ge", "substrate_atoms": 36, "positions_from_the_learned_potential_A": [[-4.37, 2.4, 7.01], [-2.17, 0.15, 6.76], [-4.34, 5.08, 8.18], [-2.18, 1.02, 9.22], [-2.17, 3.68, 8.78], [-4.34, 2.53, 9.84], [-4.39, 5.22, 11.35], [-2.17, 2.68, 11.27], [-4.33, 2.64, 12.81], [-2.17, 3.96, 13.57], [-2.17, 1.32, 13.57], [-4.33, 5.27, 14.25], [-4.3, 2.6, 15.82], [-2.34, 0.04, 15.88], [-4.34, 0.26, 17.61], [-1.9, 1.29, 18.14], [-2.37, 3.93, 18.08], [-4.4, 2.34, 19.05], [-0.04, 2.4, 7.01], [-6.5, 0.15, 6.76], [-0.0, 5.08, 8.18], [-6.51, 1.02, 9.22], [-6.51, 3.68, 8.78], [-0.0, 2.53, 9.84], [-0.06, 5.22, 11.35], [-6.51, 2.68, 11.27], [0.0, 2.64, 12.81], [-6.5, 3.96, 13.57], [-6.5, 1.32, 13.57], [-0.0, 5.21, 14.55], [-8.6, 2.48, 15.78], [-6.33, 0.08, 15.87], [-0.02, 5.01, 17.22], [-6.78, 1.32, 18.19], [-6.3, 3.87, 18.01], [-8.64, 3.15, 19.05], [-2.21, 4.97, 31.64], [-6.58, 4.98, 31.01], [-0.07, 1.04, 30.44], [-0.09, 3.68, 29.96], [-2.26, 4.99, 28.92], [-6.58, 4.99, 28.29], [-0.08, 1.03, 27.66], [-0.09, 3.67, 27.01], [-2.25, 4.99, 26.19], [-6.58, 4.99, 25.51], [-0.08, 1.02, 24.77], [-0.09, 3.66, 24.24], [-2.29, 4.98, 23.42], [-6.57, 5.02, 22.62], [-4.39, 3.71, 21.65], [-0.13, 3.6, 21.55], [-2.17, 5.14, 20.46], [-7.08, 5.07, 20.01], [-6.54, 2.33, 31.64], [-2.25, 2.34, 31.01], [-4.4, 3.68, 30.44], [-4.42, 1.04, 29.96], [-6.59, 2.35, 28.92], [-2.25, 2.35, 28.29], [-4.42, 3.67, 27.66], [-4.42, 1.03, 27.01], [-6.58, 2.35, 26.19], [-2.25, 2.35, 25.51], [-4.42, 3.68, 24.72], [-4.44, 1.04, 24.1], [-6.57, 2.38, 23.4], [-2.27, 2.35, 22.77], [-0.14, 0.96, 22.04], [-4.42, 1.02, 21.27], [-6.6, 2.44, 20.59], [-2.18, 2.5, 20.22]], "relaxed_positions_A": [[-4.37, 2.4, 7.01], [-2.17, 0.15, 6.76], [-4.34, 5.08, 8.18], [-2.18, 1.02, 9.22], [-2.17, 3.68, 8.78], [-4.34, 2.53, 9.84], [-4.39, 5.22, 11.35], [-2.17, 2.68, 11.27], [-4.33, 2.64, 12.81], [-2.17, 3.96, 13.57], [-2.17, 1.32, 13.57], [-4.33, 5.28, 14.3], [-4.32, 2.65, 15.8], [-2.28, 0.04, 15.89], [-4.34, 0.29, 17.58], [-1.9, 1.27, 18.17], [-2.41, 3.94, 18.14], [-4.41, 2.32, 19.07], [-0.04, 2.4, 7.01], [-6.5, 0.15, 6.76], [-0.0, 5.08, 8.18], [-6.51, 1.02, 9.22], [-6.51, 3.68, 8.78], [-0.0, 2.53, 9.84], [-0.06, 5.22, 11.35], [-6.51, 2.68, 11.27], [0.0, 2.64, 12.81], [-6.5, 3.96, 13.57], [-6.5, 1.32, 13.57], [-0.0, 5.28, 14.55], [-8.65, 2.58, 15.79], [-6.39, 0.05, 15.86], [-0.02, 5.02, 17.27], [-6.77, 1.35, 18.15], [-6.27, 3.91, 18.07], [-8.65, 3.12, 19.04], [-2.24, 5.07, 31.74], [-6.61, 5.08, 31.11], [-0.1, 1.14, 30.54], [-0.12, 3.78, 30.06], [-2.29, 5.1, 29.02], [-6.61, 5.09, 28.39], [-0.12, 1.13, 27.75], [-0.12, 3.78, 27.11], [-2.28, 5.1, 26.29], [-6.62, 5.1, 25.61], [-0.12, 1.13, 24.83], [-0.11, 3.78, 24.26], [-2.32, 5.07, 23.45], [-6.6, 5.14, 22.68], [-4.43, 3.76, 21.67], [-0.15, 3.77, 21.52], [-2.25, 5.14, 20.52], [-6.97, 5.14, 20.04], [-6.57, 2.43, 31.74], [-2.28, 2.44, 31.11], [-4.44, 3.78, 30.54], [-4.45, 1.14, 30.06], [-6.62, 2.46, 29.02], [-2.28, 2.45, 28.39], [-4.45, 3.77, 27.75], [-4.45, 1.14, 27.11], [-6.62, 2.46, 26.29], [-2.28, 2.46, 25.61], [-4.45, 3.77, 24.8], [-4.47, 1.13, 24.16], [-6.59, 2.49, 23.43], [-2.31, 2.45, 22.8], [-0.16, 1.11, 22.04], [-4.46, 1.06, 21.35], [-6.62, 2.51, 20.6], [-2.16, 2.51, 20.24]], "largest_force_eV_per_A": 0.044}, "run_times": ["structure search with the learned potential PET-MAD and D3 (72 atoms): 227 s on 16 vCPUs (AMD EPYC).", "r²SCAN+rVV10 relaxation of a slab in our DFT code, 5 runs (36 to 72 atoms): 141 to 398 s each on 16 vCPUs (Intel Xeon).", "r²SCAN+rVV10 single point of a slab in our DFT code, 5 runs (36 to 72 atoms): 69 to 265 s each on 16 vCPUs (Intel Xeon)."]}